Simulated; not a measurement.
{"series": "Selective deposition: a molecule's loss from a layer of SiMe₃(NMe₂) [(dimethylamino)trimethylsilane] on amorphous Al₂O₃ with 7.2 OH per nm², by each co-reactant", "what_changes": "the co-reactant", "about": "These values are gathered from the members' own records, and the series may have further members that aren't given here. A pair of members is compared in the methods that have both. The methods disagree on it if two put it in opposite orders, each by more than any stated margin, and it's otherwise too close to tell if one is within that margin. Signs are counted likewise. A percentage is null where the mean size is within the margin. Agreement between methods doesn't show that they're right.", "quantities": [{"quantity": "the energy of the fastest reaction's top, from the reactants, in eV", "methods_and_checks": ["Each member is the first loss from one small, full layer, of a molecule from its better-held half (or of the nearest pairs, for a disulfide). A molecule's going back as it came is left out of the losses by heat. Which sorts were searched depends on what lies near those molecules, such as a proton of the face's, so a difference between members may be their packings' doing. A lower path, or another reaction altogether, may exist. Plane-wave PAW DFT on slabs in the DFT code. Learned potentials proposed the structures, r²SCAN+rVV10 converged them, and any other method is a single point on those. Energies have no zero-point terms. The fastest of the searched reactions is taken for each member, by transition-state theory at 250 °C and 10 Pa, so its sort can change along the series. No rate can exceed the gas's collisions with a site. A star marks what is bound to the surface, and an amorphous face is one small patch, whose sites may not be typical. A product can fall back until its by-product leaves, or until a further step uses it up, which is assumed to take a second. An H atom that splits off an arriving molecule on a metal is assumed not to return. This method's transition states missed our check against measurements: r²SCAN+rVV10 put 18 of 19, mostly of small molecules on silicon and metals, lower against the gas than experiments do, and was off by 0.38 eV on average (76% of their mean size, or 3.7 decades in a rate at 250 °C), and rev-vdW-DF2 by 0.30 eV (59%). A second check judged r²SCAN+rVV10's mean errors by pass marks that we fixed beforehand. Its measurements are mostly of small molecules, and its desorptions mostly of weakly bound ones, near 200 K. The 55 free-energy barriers to desorption from metals were 22% off, mostly too high, which passes, but is no better than guessing one value for all (rev-vdW-DF2 was 30% off, mostly too low, and misses). Without Au and Ag r²SCAN+rVV10's error is 32%, which would miss. The 31 on bare oxides and graphite were 18% off, which passes (rev-vdW-DF2 was 29% off, and misses). The 20 prefactors of desorption were 1.5 decades off, mostly too high, which only just passes, but is no better than guessing one value for all. The 16 free-energy barriers to a first reaction on metals were 26% off, mostly too low, which misses (rev-vdW-DF2 was 26% off, mostly too low, and misses). The 14 free-energy barriers to a layer's decomposition on metals were 51% off, mostly too high, which misses, and is no better than guessing one value for all (rev-vdW-DF2 was 50% off, and misses). The worst was four times too high, in a perfect layer that left its fragments no free site, and 3 more layers gave no value. The 10 chances that a precursor reacts at a collision were 4.2 decades off, too high in 8, which misses, and is no better than guessing one value for all (rev-vdW-DF2 was 4.0 decades off, too high in 8, and misses). About half of those references are our estimates from the dose that saturates a face, whereas the calculation is for its best site. The 12 chances that H₂ or CH₄ reacts at a collision with a metal were 1.6 decades off, too high in 12, which passes (rev-vdW-DF2 was 1.0 decades off, too high in 10, and passes). The 43 full layers' densities were 27% off, which misses. On metals the outcome was right for 42 of 43 molecules that react on heating, and 18 of 27 that leave whole, which misses. Another 5 of its slowest cases hadn't ended. No rate was checked for a precursor of Mo, Ru or Hf, on a native oxide, or for any precursor on a layer. These are calculated steps on ideal slabs, and no forecast of whether or where a film grows, even where the methods agree. A rule that we built on such steps called 22 of 50 published cases of selective deposition rightly (44%), where always saying “no selectivity” gets 25."], "members": [{"member": "H₂ [hydrogen]", "note": "C₃H₉OSi* + H₂ → C₃H₁₀OSi + H*.", "r²SCAN+rVV10": 1.91, "rev-vdW-DF2": 1.88, "optB88-vdW": 1.98, "HSE06-D3(BJ)": 1.87, "ωB97M-V": 2.05}, {"member": "H₂O [water]", "note": "C₃H₉OSi* + H₂O → C₃H₁₀OSi + OH*. A stretch of its way has no located saddle, and a higher one may lie there. In r²SCAN+rVV10 its products lie 0.26 eV above that top, which can matter more to its rate. ", "r²SCAN+rVV10": 0.39, "rev-vdW-DF2": 0.47, "optB88-vdW": 0.47, "HSE06-D3(BJ)": 0.58, "ωB97M-V": 0.52}], "agreement": {"margin": 0.03, "all methods": {"on_each_member's_sign": {"agree": 2, "disagree": 0}, "on_each_pair's_order": {"agree": 1, "disagree": 0}}, "rev-vdW-DF2 against r²SCAN+rVV10": {"on_each_member's_sign": {"agree": 2, "disagree": 0}, "on_each_pair's_order": {"agree": 1, "disagree": 0}, "mean_difference": 0.025, "mean_absolute_difference_as_percent_of_the_mean_size": 4.8, "mean_absolute_difference_in_changes_between_members_as_percent_of_their_mean_size": 7.2}, "optB88-vdW against r²SCAN+rVV10": {"on_each_member's_sign": {"agree": 2, "disagree": 0}, "on_each_pair's_order": {"agree": 1, "disagree": 0}, "mean_difference": 0.075, "mean_absolute_difference_as_percent_of_the_mean_size": 6.5, "mean_absolute_difference_in_changes_between_members_as_percent_of_their_mean_size": 0.7}, "HSE06-D3(BJ) against r²SCAN+rVV10": {"on_each_member's_sign": {"agree": 2, "disagree": 0}, "on_each_pair's_order": {"agree": 1, "disagree": 0}, "mean_difference": 0.075, "mean_absolute_difference_as_percent_of_the_mean_size": 10.0, "mean_absolute_difference_in_changes_between_members_as_percent_of_their_mean_size": 15.1}, "ωB97M-V against r²SCAN+rVV10": {"on_each_member's_sign": {"agree": 2, "disagree": 0}, "on_each_pair's_order": {"agree": 1, "disagree": 0}, "mean_difference": 0.135, "mean_absolute_difference_as_percent_of_the_mean_size": 11.7, "mean_absolute_difference_in_changes_between_members_as_percent_of_their_mean_size": 0.7}}}, {"quantity": "the fastest reaction's barrier from the bound molecule, in eV", "methods_and_checks": ["Each member is the first loss from one small, full layer, of a molecule from its better-held half (or of the nearest pairs, for a disulfide). A molecule's going back as it came is left out of the losses by heat. Which sorts were searched depends on what lies near those molecules, such as a proton of the face's, so a difference between members may be their packings' doing. A lower path, or another reaction altogether, may exist. Plane-wave PAW DFT on slabs in the DFT code. Learned potentials proposed the structures, r²SCAN+rVV10 converged them, and any other method is a single point on those. Energies have no zero-point terms. The fastest of the searched reactions is taken for each member, by transition-state theory at 250 °C and 10 Pa, so its sort can change along the series. No rate can exceed the gas's collisions with a site. A star marks what is bound to the surface, and an amorphous face is one small patch, whose sites may not be typical. A product can fall back until its by-product leaves, or until a further step uses it up, which is assumed to take a second. An H atom that splits off an arriving molecule on a metal is assumed not to return. This method's transition states missed our check against measurements: r²SCAN+rVV10 put 18 of 19, mostly of small molecules on silicon and metals, lower against the gas than experiments do, and was off by 0.38 eV on average (76% of their mean size, or 3.7 decades in a rate at 250 °C), and rev-vdW-DF2 by 0.30 eV (59%). A second check judged r²SCAN+rVV10's mean errors by pass marks that we fixed beforehand. Its measurements are mostly of small molecules, and its desorptions mostly of weakly bound ones, near 200 K. The 55 free-energy barriers to desorption from metals were 22% off, mostly too high, which passes, but is no better than guessing one value for all (rev-vdW-DF2 was 30% off, mostly too low, and misses). Without Au and Ag r²SCAN+rVV10's error is 32%, which would miss. The 31 on bare oxides and graphite were 18% off, which passes (rev-vdW-DF2 was 29% off, and misses). The 20 prefactors of desorption were 1.5 decades off, mostly too high, which only just passes, but is no better than guessing one value for all. The 16 free-energy barriers to a first reaction on metals were 26% off, mostly too low, which misses (rev-vdW-DF2 was 26% off, mostly too low, and misses). The 14 free-energy barriers to a layer's decomposition on metals were 51% off, mostly too high, which misses, and is no better than guessing one value for all (rev-vdW-DF2 was 50% off, and misses). The worst was four times too high, in a perfect layer that left its fragments no free site, and 3 more layers gave no value. The 10 chances that a precursor reacts at a collision were 4.2 decades off, too high in 8, which misses, and is no better than guessing one value for all (rev-vdW-DF2 was 4.0 decades off, too high in 8, and misses). About half of those references are our estimates from the dose that saturates a face, whereas the calculation is for its best site. The 12 chances that H₂ or CH₄ reacts at a collision with a metal were 1.6 decades off, too high in 12, which passes (rev-vdW-DF2 was 1.0 decades off, too high in 10, and passes). The 43 full layers' densities were 27% off, which misses. On metals the outcome was right for 42 of 43 molecules that react on heating, and 18 of 27 that leave whole, which misses. Another 5 of its slowest cases hadn't ended. No rate was checked for a precursor of Mo, Ru or Hf, on a native oxide, or for any precursor on a layer. These are calculated steps on ideal slabs, and no forecast of whether or where a film grows, even where the methods agree. A rule that we built on such steps called 22 of 50 published cases of selective deposition rightly (44%), where always saying “no selectivity” gets 25."], "members": [{"member": "H₂ [hydrogen]", "note": "C₃H₉OSi* + H₂ → C₃H₁₀OSi + H*.", "r²SCAN+rVV10": 2.01, "rev-vdW-DF2": 2.0, "optB88-vdW": 2.14, "HSE06-D3(BJ)": 2.01, "ωB97M-V": 2.18}, {"member": "H₂O [water]", "note": "C₃H₉OSi* + H₂O → C₃H₁₀OSi + OH*. A stretch of its way has no located saddle, and a higher one may lie there. In r²SCAN+rVV10 its products lie 0.26 eV above that top, which can matter more to its rate. ", "r²SCAN+rVV10": 1.3, "rev-vdW-DF2": 1.21, "optB88-vdW": 1.28, "HSE06-D3(BJ)": 1.33, "ωB97M-V": 1.41}], "agreement": {"margin": 0.03, "all methods": {"on_each_member's_sign": {"agree": 2, "disagree": 0}, "on_each_pair's_order": {"agree": 1, "disagree": 0}}, "rev-vdW-DF2 against r²SCAN+rVV10": {"on_each_member's_sign": {"agree": 2, "disagree": 0}, "on_each_pair's_order": {"agree": 1, "disagree": 0}, "mean_difference": -0.05, "mean_absolute_difference_as_percent_of_the_mean_size": 3.0, "mean_absolute_difference_in_changes_between_members_as_percent_of_their_mean_size": 11.3}, "optB88-vdW against r²SCAN+rVV10": {"on_each_member's_sign": {"agree": 2, "disagree": 0}, "on_each_pair's_order": {"agree": 1, "disagree": 0}, "mean_difference": 0.055, "mean_absolute_difference_as_percent_of_the_mean_size": 4.5, "mean_absolute_difference_in_changes_between_members_as_percent_of_their_mean_size": 21.1}, "HSE06-D3(BJ) against r²SCAN+rVV10": {"on_each_member's_sign": {"agree": 2, "disagree": 0}, "on_each_pair's_order": {"agree": 1, "disagree": 0}, "mean_difference": 0.015, "mean_absolute_difference_as_percent_of_the_mean_size": 0.9, "mean_absolute_difference_in_changes_between_members_as_percent_of_their_mean_size": 4.2}, "ωB97M-V against r²SCAN+rVV10": {"on_each_member's_sign": {"agree": 2, "disagree": 0}, "on_each_pair's_order": {"agree": 1, "disagree": 0}, "mean_difference": 0.14, "mean_absolute_difference_as_percent_of_the_mean_size": 8.5, "mean_absolute_difference_in_changes_between_members_as_percent_of_their_mean_size": 8.5}}}, {"quantity": "the fastest reaction's effective free-energy barrier G at 250 °C and 10 Pa, in eV, such that its rate for a site is (kT/h) exp(−G/kT)", "methods_and_checks": ["Each member is the first loss from one small, full layer, of a molecule from its better-held half (or of the nearest pairs, for a disulfide). A molecule's going back as it came is left out of the losses by heat. Which sorts were searched depends on what lies near those molecules, such as a proton of the face's, so a difference between members may be their packings' doing. A lower path, or another reaction altogether, may exist. Plane-wave PAW DFT on slabs in the DFT code. Learned potentials proposed the structures, r²SCAN+rVV10 converged them, and any other method is a single point on those. Energies have no zero-point terms. The fastest of the searched reactions is taken for each member, by transition-state theory at 250 °C and 10 Pa, so its sort can change along the series. No rate can exceed the gas's collisions with a site. A star marks what is bound to the surface, and an amorphous face is one small patch, whose sites may not be typical. A product can fall back until its by-product leaves, or until a further step uses it up, which is assumed to take a second. An H atom that splits off an arriving molecule on a metal is assumed not to return. This method's transition states missed our check against measurements: r²SCAN+rVV10 put 18 of 19, mostly of small molecules on silicon and metals, lower against the gas than experiments do, and was off by 0.38 eV on average (76% of their mean size, or 3.7 decades in a rate at 250 °C), and rev-vdW-DF2 by 0.30 eV (59%). A second check judged r²SCAN+rVV10's mean errors by pass marks that we fixed beforehand. Its measurements are mostly of small molecules, and its desorptions mostly of weakly bound ones, near 200 K. The 55 free-energy barriers to desorption from metals were 22% off, mostly too high, which passes, but is no better than guessing one value for all (rev-vdW-DF2 was 30% off, mostly too low, and misses). Without Au and Ag r²SCAN+rVV10's error is 32%, which would miss. The 31 on bare oxides and graphite were 18% off, which passes (rev-vdW-DF2 was 29% off, and misses). The 20 prefactors of desorption were 1.5 decades off, mostly too high, which only just passes, but is no better than guessing one value for all. The 16 free-energy barriers to a first reaction on metals were 26% off, mostly too low, which misses (rev-vdW-DF2 was 26% off, mostly too low, and misses). The 14 free-energy barriers to a layer's decomposition on metals were 51% off, mostly too high, which misses, and is no better than guessing one value for all (rev-vdW-DF2 was 50% off, and misses). The worst was four times too high, in a perfect layer that left its fragments no free site, and 3 more layers gave no value. The 10 chances that a precursor reacts at a collision were 4.2 decades off, too high in 8, which misses, and is no better than guessing one value for all (rev-vdW-DF2 was 4.0 decades off, too high in 8, and misses). About half of those references are our estimates from the dose that saturates a face, whereas the calculation is for its best site. The 12 chances that H₂ or CH₄ reacts at a collision with a metal were 1.6 decades off, too high in 12, which passes (rev-vdW-DF2 was 1.0 decades off, too high in 10, and passes). The 43 full layers' densities were 27% off, which misses. On metals the outcome was right for 42 of 43 molecules that react on heating, and 18 of 27 that leave whole, which misses. Another 5 of its slowest cases hadn't ended. No rate was checked for a precursor of Mo, Ru or Hf, on a native oxide, or for any precursor on a layer. These are calculated steps on ideal slabs, and no forecast of whether or where a film grows, even where the methods agree. A rule that we built on such steps called 22 of 50 published cases of selective deposition rightly (44%), where always saying “no selectivity” gets 25."], "members": [{"member": "H₂ [hydrogen]", "note": "C₃H₉OSi* + H₂ → C₃H₁₀OSi + H*. In r²SCAN+rVV10 that rate is 10^-16.1 s⁻¹.", "r²SCAN+rVV10": 3.03, "rev-vdW-DF2": 3.0, "optB88-vdW": 3.1, "HSE06-D3(BJ)": 2.99, "ωB97M-V": 3.17}, {"member": "H₂O [water]", "note": "C₃H₉OSi* + H₂O → C₃H₁₀OSi + OH*. A stretch of its way has no located saddle, and a higher one may lie there. In r²SCAN+rVV10 its products lie 0.26 eV above that top, which can matter more to its rate. In r²SCAN+rVV10 that rate is 10^-3.3 s⁻¹. ", "r²SCAN+rVV10": 1.7, "rev-vdW-DF2": 1.78, "optB88-vdW": 1.78, "HSE06-D3(BJ)": 1.88, "ωB97M-V": 1.83}], "agreement": {"margin": 0.05, "all methods": {"on_each_member's_sign": {"agree": 2, "disagree": 0}, "on_each_pair's_order": {"agree": 1, "disagree": 0}}, "rev-vdW-DF2 against r²SCAN+rVV10": {"on_each_member's_sign": {"agree": 2, "disagree": 0}, "on_each_pair's_order": {"agree": 1, "disagree": 0}, "mean_difference": 0.025, "mean_absolute_difference_as_percent_of_the_mean_size": 2.3, "mean_absolute_difference_in_changes_between_members_as_percent_of_their_mean_size": 8.3}, "optB88-vdW against r²SCAN+rVV10": {"on_each_member's_sign": {"agree": 2, "disagree": 0}, "on_each_pair's_order": {"agree": 1, "disagree": 0}, "mean_difference": 0.075, "mean_absolute_difference_as_percent_of_the_mean_size": 3.2, "mean_absolute_difference_in_changes_between_members_as_percent_of_their_mean_size": 0.8}, "HSE06-D3(BJ) against r²SCAN+rVV10": {"on_each_member's_sign": {"agree": 2, "disagree": 0}, "on_each_pair's_order": {"agree": 1, "disagree": 0}, "mean_difference": 0.07, "mean_absolute_difference_as_percent_of_the_mean_size": 4.7, "mean_absolute_difference_in_changes_between_members_as_percent_of_their_mean_size": 16.5}, "ωB97M-V against r²SCAN+rVV10": {"on_each_member's_sign": {"agree": 2, "disagree": 0}, "on_each_pair's_order": {"agree": 1, "disagree": 0}, "mean_difference": 0.135, "mean_absolute_difference_as_percent_of_the_mean_size": 5.7, "mean_absolute_difference_in_changes_between_members_as_percent_of_their_mean_size": 0.8}}}]}